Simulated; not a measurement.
{"formula": "Mg2NiO3", "space_group": "P-3m1", "property": "dielectric response", "method": {"name": "r²SCAN+U (U = 2.4 eV on Ni) finite displacements for the vibrations and the Born charges, by forces and Berry phases, and HSE06 perturbation theory for the electronic permittivity, at 0 K, in its magnetic order", "program": "dft", "known_error": "In our tests of this method on magnetic insulators in which HSE06 gave a value, most of them with a U, the electronic permittivity was typically 5% from the measured one (12 crystals, whose mean errors reached 10%), and the static one typically 7% (15, many measured at room temperature, whose mean errors reached 21%)."}, "notes": ["Perturbation theory here doesn't take r²SCAN with spin, so the electronic permittivity is HSE06's, on the same structure.", "The indices and the reflectance, at normal incidence, hold well below the gap and above the vibrations, and the polarisability is by Clausius and Mossotti's relation. A single permittivity is a mean over directions, and the single index and the reflectance follow from the mean electronic permittivity. The principal indices are listed lowest first, and the birefringence is their spread.", "Tensors have x along a and y in the plane of a and b, and a Born tensor is that of the atom at its site's listed position, with a row for each direction of the field. An element's sites are numbered in the structure's order.", "The listed frequencies are harmonic, at Γ and transverse, with each degenerate set given once. Stability away from Γ wasn't calculated.", "The remaining notes are on the crystal's structure and ground state.", "In our tests on oxides of divalent Mn or Ni, the gap in r²SCAN with a U was mostly too narrow, by up to 1.8 eV.", "r²SCAN+U can choose the wrong magnetic order, or give one to a crystal that really has none."], "caution": "The crystal's structure or ground state is in some doubt; see the notes after the results.", "structure": {"cell": {"a": 2.975, "c": 7.231}, "sites": [["Mg", "2d", "1/3", "2/3", 0.3321], ["Ni", "1a", 0, 0, 0], ["O", "1b", 0, 0, 0.5], ["O", "2d", "1/3", "2/3", 0.8319]], "relaxed_in": "r²SCAN+U (U = 2.4 eV on Ni)", "starting_structure": "a calculated one from the Open Quantum Materials Database"}, "values": {"static_permittivity": 10.2, "electronic_permittivity": 3.49, "ionic_permittivity": 6.68, "refractive_index": 1.87, "principal_refractive_indices": [1.846, 1.877, 1.877], "birefringence": 0.032, "reflectance_below_the_gap": 0.091, "electronic_polarisability_Å3_per_formula_unit": 6.0, "static_permittivity_tensor": [[9.99, 0, 0], [0, 9.99, 0], [0, 0, 10.5]], "electronic_permittivity_tensor": [[3.52, 0, 0], [0, 3.52, 0], [0, 0, 3.41]], "born_charges_e": [{"site": "Mg", "mean": 2.1, "tensor": [[2.01, 0, 0], [0, 2.01, 0], [0, 0, 2.28]]}, {"site": "Ni", "mean": 1.88, "tensor": [[2.07, 0, 0], [0, 2.07, 0], [0, 0, 1.5]]}, {"site": "O1", "mean": -2.08, "tensor": [[-1.99, 0, 0], [0, -1.99, 0], [0, 0, -2.26]]}, {"site": "O2", "mean": -2.0, "tensor": [[-2.05, 0, 0], [0, -2.05, 0], [0, 0, -1.9]]}], "infrared_active_frequencies_cm-1": [194, 319, 378, 394, 403, 598], "permittivity_that_each_adds": [0.02, 0.13, 0.0, 2.21, 4.28, 0.03], "other_optical_frequencies_cm-1": [229, 387, 414, 644], "highest_polar_longitudinal_frequency_cm-1": 701}, "ground_state": {"method": "r²SCAN+U", "program": "dft", "energy_above_hull_meV_per_atom": 12, "magnetic_order": "ferromagnetic", "kind_of_order_is_decided_in_this_method": false}, "notes_on_the_results": {"notes": ["Of the 6.68 that the ions add to the mean permittivity, 4.28 comes from the vibration at 403 cm⁻¹ (kinetic energy 65% O and 30% Mg) and 2.21 from that at 394 cm⁻¹ (58% O and 42% Mg). The lowest vibration that adds 0.1 or more is at 319 cm⁻¹ (55% Ni, 25% O and 20% Mg), and adds 0.13. The polar vibrations' mean frequency, weighted by what each adds and taken over inverse squares, is 398 cm⁻¹.", "The lowest optical vibration's kinetic energy is 51% Ni, 34% Mg and 15% O, and the highest one's 59% O and 41% Mg.", "The structure's symmetry forbids piezoelectricity.", "For comparison, the crystal was relaxed again and calculated wholly in PBEsol, with a U of 6.2 eV on Ni. Its volume there is 0.4% larger. Its gap on the k-mesh is then 3.62 eV. That gives a mean electronic permittivity of 3.84 and a static one of 10.8, with the lowest vibration at 190 cm⁻¹. That relaxation, and any run in PBEsol with phonons or Berry phases, count in this record's times, but not in its values.", "The remaining notes are on the crystal's structure and ground state.", "Another structure of this formula, one from OQMD in space group Immm, lies 9 meV per atom below the crystal.", "The magnetic order is undecided, since the lowest states are too close to rank with confidence.", "The gap depends on the order: in r²SCAN+U and on the same k-points, another state, with opposed spins and no net moment, has a gap that is 0.08 eV wider."]}, "run_times": {"this_property": ["r²SCAN+U finite-difference Γ-point phonons with their ground state (6 atoms, 243 k-points, spin-polarised): 24 s on 16 vCPUs (Intel Xeon).", "r²SCAN+U single point with Berry-phase polarisation, 7 runs (6 atoms, 256 k-points, spin-polarised): 8 to 24 s each on 4 vCPUs (Intel Xeon), summing to 1.9 min.", "HSE06 single point (6 atoms, 50 k-points, spin-polarised): 9 s on 16 vCPUs (Intel Xeon).", "HSE06 DFPT permittivity and Born charges with their ground state (6 atoms, 50 k-points, further k-points of its own for the field's response, spin-polarised): 44 s on 16 vCPUs (Intel Xeon).", "PBEsol+U single point, 2 runs (6 atoms, spin-polarised): 6 s (243 k-points) and 8 s (735 k-points) on 4 vCPUs (AMD EPYC).", "PBEsol+U relaxation (6 atoms, 243 k-points, spin-polarised, 6 steps): 9 s on 4 vCPUs (AMD EPYC).", "PBEsol+U single point with band energies, 3 runs (6 atoms, 735 k-points, spin-polarised): from 6 s (bands at 7 k-points) to 10 s (bands at 140 k-points) on 4 vCPUs (AMD EPYC), summing to 23 s.", "PBEsol+U DFPT Γ-point phonons, permittivity and Born charges with their ground state (6 atoms, 243 k-points, further k-points of its own for the field's response, spin-polarised): 22 s on 16 vCPUs (Intel Xeon).", "Together these used 37 vCPU-minutes."]}}